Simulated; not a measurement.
{"formula": "Li3AgTh2Te6", "space_group": "C2/m", "property": "relaxed structure and formation energy", "method": {"name": "r²SCAN+rVV10", "program": "our DFT code"}, "notes": ["A learned potential took the relaxation's first steps, and DFT finished it. No distortion of lower symmetry was looked for, except any that an order of spins or orbitals brings, so the crystal may be unstable against one.", "The values with spin–orbit coupling rest on a further run, with no atom moved. All the others leave it out. In our tests on ThN and ThTe, the coupling raised the formation energy by 0.01 eV per atom in our DFT code, but by 0.06 and 0.03 in VASP.", "The hull is built from a list of measured and predicted phases of these elements, in the same method. Most of those were relaxed by a learned potential and then loosely by DFT, which in a few left the potential's cell as it was.", "In our tests the cohesive energies of 22 transition metals missed by 0.4 eV per atom on average, and a compound carries its elements' errors in proportion.", "In our tests the cohesive energies of Th to Cm missed by up to 1 eV per atom.", "A label such as Li1 counts that element's sites, in the structure's order.", "The formation energy is relative to bcc Li, fcc Ag, fcc Th and trigonal Te.", "Our list of phases has no other structure of this formula, so none was compared.", "Thorium has no stable isotope, so this crystal is radioactive.", "r²SCAN+rVV10 puts Cu's and Ag's filled d levels too high, so such a compound's gap is typically 0.6 to 1.1 eV too narrow, and can close."], "values": {"formation_energy_eV_per_atom": -1.127, "energy_above_hull_meV_per_atom": 42, "cohesive_energy_eV_per_atom": 4.11, "band_gap_eV": 1.2, "gap_is_direct": true, "least_direct_gap_eV": 1.2, "density_g_per_cm3": 6.46, "volume_Å3_per_atom": 29.12, "magnetic_order": "none", "formation_energy_with_spin_orbit_eV_per_atom": -1.123, "band_gap_with_spin_orbit_eV": 1.17, "least_direct_gap_with_spin_orbit_eV": 1.17, "dimensions_of_bonding": 3, "is_polar": false, "nearest_neighbours_Å": {"Li–Te": 3.02, "Ag–Te": 3.1, "Th–Te": 3.12}, "neighbours": {"Li1": "6 Te (2 at 3.03 and 4 at 3.04 Å) [LiTe₆ octahedron]", "Li2": "6 Te (2 at 3.02, 2 at 3.04 and 2 at 3.07 Å) [LiTe₆ octahedron, angles 86 to 93°]", "Ag": "6 Te (4 at 3.10 and 2 at 3.13 Å) [AgTe₆ octahedron]", "Th": "6 Te at 3.12 Å [ThTe₆ octahedron]", "Te1": "3 Li (1 at 3.03 and 2 at 3.07 Å), 2 Th at 3.12 Å and 1 Ag at 3.13 Å", "Te2": "3 Li (1 at 3.02 and 2 at 3.04 Å), 1 Ag at 3.10 Å and 2 Th at 3.12 Å"}, "lowest_mixture_of_other_formulas": [{"formula": "Li2Te", "space_group": "Fm-3m", "share_of_atoms": 0.375, "formation_energy_eV_per_atom": -1.178, "structure_is_from": "the Materials Project"}, {"formula": "Th2Te5", "space_group": "C2/m", "share_of_atoms": 0.292, "formation_energy_eV_per_atom": -1.272, "structure_is_by_analogy": true}, {"formula": "ThTe2", "space_group": "Pnma", "share_of_atoms": 0.25, "formation_energy_eV_per_atom": -1.425, "structure_is_by_analogy": true}, {"formula": "Ag", "share_of_atoms": 0.083}], "energy_above_that_mixture_meV_per_atom": 42}, "structure": {"cell": {"a": 7.579, "b": 13.129, "c": 7.465, "beta": 109.8}, "sites": [["Li", "2a", 0, 0, 0], ["Li", "4g", 0, 0.3296, 0], ["Ag", "2d", 0, 0.5, 0.5], ["Th", "4h", 0, 0.1663, 0.5], ["Te", "4i", 0.2537, 0, 0.7624], ["Te", "8j", 0.2481, 0.166, 0.2416]], "relaxed_in": "r²SCAN+rVV10", "before_relaxation": {"source": "a calculated one from the Alexandria database", "space_group": "C2/m", "cell": {"a": 7.619, "b": 13.205, "c": 7.5, "beta": 109.92}, "sites": [["Li", "2a", 0, 0, 0], ["Li", "4g", 0, 0.3287, 0], ["Ag", "2d", 0, 0.5, 0.5], ["Th", "4h", 0, 0.1661, 0.5], ["Te", "4i", 0.2525, 0, 0.763], ["Te", "8j", 0.2477, 0.1666, 0.2419]]}}, "notes_on_the_results": {"notes": ["Through its 6 Te, each Li shares edges with 6 Li, 2 Ag and 4 Th, and corners with 2 Ag and 4 Th. Through its 6 Te, Ag shares edges with 6 Li and 6 Th, and corners with 6 Li. Through its 6 Te, Th shares edges with 6 Li, 3 Ag and 3 Th, and corners with 6 Li.", "No moments survive from a start with parallel spins.", "The band gap is direct, at the zone-boundary point k = (0, 1, 0). Here k is in the reciprocal axes of the conventional cell."], "on_the_method": {"known_error": "On compounds with a large volume per atom in our tests, it missed measured formation enthalpies by 0.06 eV per atom and volumes by 1.7% on average. Its competing phases and elements may have used any of our builds. Put on one zero, their energies agreed within 0.13 meV per atom in nine of ten, but about one magnetic run in fifty ended in another state."}}, "run_times": {"relaxation_and_ground_state": ["The learned potential PET-MAD, first guess at the structure, which DFT may not use (12 atoms): 12 s on 4 vCPUs (Intel Xeon).", "Our DFT code, r²SCAN+rVV10 single point, 2 runs (12 atoms, 3×3×3 k-mesh): 12 s and 29 s (spin-polarised) on 4 vCPUs (Intel Xeon).", "Our DFT code, r²SCAN+rVV10 single point (12 atoms, 5×5×5 k-mesh): 5 s on 16 vCPUs (AMD EPYC).", "Our DFT code, r²SCAN+rVV10 relaxation (12 atoms, 3×3×3 k-mesh, 5 steps): 5 s on 16 vCPUs (AMD EPYC).", "Our DFT code, r²SCAN+rVV10 single point with band energies (12 atoms, 3×3×3 k-mesh, bands at 78 k-points): 5 s on 16 vCPUs (AMD EPYC).", "Our DFT code, r²SCAN+rVV10 single point with band energies (12 atoms, 3×3×3 k-mesh, bands at 5 k-points): 11 s on 4 vCPUs (Intel Xeon).", "Our DFT code, r²SCAN+rVV10+SOC single point with band energies (12 atoms, 3×3×3 k-mesh, bands at 9 k-points): 20 s on 16 vCPUs (Intel Xeon).", "Together these used 14 vCPU-minutes."]}}